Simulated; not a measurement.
{"formula": "Sc4InC2S", "space_group": "P-6m2", "property": "optical response and colour of a metal", "method": {"name": "r²SCAN", "program": "dft", "known_error": "In our tests on 21 metals, its reflectance near 633 nm missed the measured one by 4 percentage points in the median, but by 19 to 28 in copper, TiN and AuAl₂, and in an earlier test by 38 in VN."}, "notes": ["The spectrum is that of independent particles, without local fields or spin–orbit coupling. The free electrons' damping isn't calculated, but taken as 0.1 eV. The transitions between bands are smeared by 0.1 eV, and their lifetimes, which would smooth peaks and dips, are left out.", "A reflectance is a flat surface's at normal incidence, and the colour is that of its mirror reflection in daylight. They and ε are means over polarisations. The film is free-standing and has that mean ε, and the sunlight is AM1.5G. The sphere is far smaller than the wavelength, and a value for a range is a mean over photon energy.", "The lowest plasmon is taken as the first energy at which ε₁ rises through zero with an ε₂ under 2, or under 5 if that zero is sharp. The strongest peak of energy loss can lie far higher. Over 8 eV ε₁ often grazes zero, so the plasmon can be many eV wide, and another zero could have counted. Its energy hasn't been tested against measurement."], "structure": {"cell": {"a": 3.4, "c": 13.617}, "sites": [["Sc", "2g", 0, 0, 0.3701], ["Sc", "2h", "1/3", "2/3", 0.1908], ["In", "1a", 0, 0, 0], ["C", "2i", "2/3", "1/3", 0.2791], ["S", "1d", "1/3", "2/3", 0.5]], "relaxed_in": "r²SCAN", "starting_structure": "a calculated one from the Open Quantum Materials Database"}, "values": {"unscreened_plasma_energy_of_free_electrons_eV": 3.13, "least_unscreened_plasma_energy_over_polarisations_eV": 0.16, "polarisation_of_plasmon_and_onset": "across c", "lowest_plasmon_eV": 10.15, "interband_onset_eV": null, "reflectance_percent": {"450 nm": 37, "550 nm": 39, "633 nm": 42, "650 nm": 42}, "permittivity_at_633_nm": {"ε1": 6.1, "ε2": 11}, "interband_ε2": {"0.5 eV": 5.6, "0.75 eV": 8.6, "1 eV": 17, "1.25 eV": 16, "1.5 eV": 11, "2 eV": 11, "3 eV": 8.2, "5 eV": 8.0}, "colour_CIELAB": {"L*": 69, "a*": 0, "b*": 3, "C*": 3}, "sunlight_absorbed_by_an_opaque_piece_percent": 57, "daylight_through_a_10_nm_film_percent": 38, "width_of_hyperbolic_range_eV": 0.33, "absorption_of_a_small_sphere_in_water_um2_per_um3": {"400 to 700 nm": 17, "700 to 1350 nm": 6.4}, "mean_interband_ε2_from_800_to_2500_nm": 12}, "ground_state": {"method": "r²SCAN", "program": "dft", "energy_above_hull_meV_per_atom": 12, "magnetic_order": "none"}, "notes_on_the_results": {"notes": ["The free electrons' plasma energy is 3.13 eV (3.8 across c and 0.2 along c). The plasmon is given for light polarised across c, where the crystal conducts best. That polarisation's ε₁ first rises through zero at 0.74 eV, but with an ε₂ of 12 that is too damped to count as a plasmon. The lowest zero that is sharp, or has little loss, is the plasmon at 10.15 eV.", "Up to 8 eV, the mean ε₂ of the transitions between bands has local peaks of 19 at 1.1 eV, 9.9 at 4.0 eV and 9.0 at 5.9 eV. For light polarised across c, the ε₂ of the transitions between bands is already over 1 at 0.3 eV, the lowest energy that is looked at, so no onset is given. A clear window, in which it stays under 1 just above the plasmon, is looked for only where the plasmon lies under 5 eV.", "The absorption of a small sphere of it in water has no strong, clear peak between 0.5 and 5 eV, but rises to 49 μm² per μm³ by 5 eV. The sphere's plasmon needs ε₁ near −3.5 and a small ε₂.", "From 0.3 eV, the lowest energy that is looked at, to 0.63 eV the crystal is hyperbolic: ε₁ is negative for one polarisation and positive for another, and in both larger in size than ε₂. The loss matters least at 0.35 eV, where ε is −88 + 35i across c and 22 + 6.4i along c. Its upper end is set by the negative ε₁, and just beyond it ε is −11 + 11i across c."]}, "run_times": {"this_property": ["r²SCAN single point with independent-particle optics (8 atoms, 676 k-points, 98 bands, k·p interpolation between the k-points): 78 s on 4 vCPUs (AMD EPYC)."]}}